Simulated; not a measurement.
{"series": "A film of a tetragonal (P4mm) perovskite-type crystal (001), 21 cation planes thick, ending in AO, at the polar bulk's lattice, between Pt(001) electrodes", "what_changes": "the film", "about": "These values are gathered from the members' own records, and the series may have further members that aren't given here. A pair of members is compared in the methods that have both. The methods disagree on it if two put it in opposite orders, each by more than any stated margin, and it's otherwise too close to tell if one is within that margin. Signs are counted likewise. A percentage is null where the mean size is within the margin. Agreement between methods doesn't show that they're right.", "quantities": [{"quantity": "the electron barrier at the top electrode, with the polarisation pointing towards it, with HSE06's band edges, in eV", "methods_and_checks": ["Each is a shorted, periodic stack at 0 K, relaxed in r²SCAN+rVV10 in VASP from one domain, with interfaces that the learned potential PET-MAD proposed. The other methods are single points on that structure. The electrodes are strained onto the film, by amounts and in cells that can differ between members. An alloy is one ordered arrangement. A stack with an electrode of pure Fe, Co or Ni has collinear spin, and any other has no spin, even if it's magnetic. A barrier is the distance from the Fermi level to the film's band edge, extrapolated to its outermost cations along the straight line of the electrostatic potential at its middle's atoms, whose slope is the field. In a polar (001) fluorite that line is fitted with a tail from each face, which falls to 31% a plane, so its field is the one that the middle would have without the faces' distortions. The values with HSE06's edges are r²SCAN+rVV10's, moved by HSE06's shift of the edge in the film's bulk, so for one bulk their changes are r²SCAN+rVV10's own. These ideal interfaces miss our marks against measured ones, which are rough, oxidised and full of defects. Our 52 barriers with HSE06's edges are a mean of 0.6 eV (28%) off, counting three that we couldn't calculate as wholly wrong, and their changes between electrodes 0.47 eV (94%), with 71% of signs right. In GaN the Fermi level always came out too near the valence band, by up to 1.2 eV. In our own tests, HSE06 in the whole stack differed from its edges alone by a mean of 0.15 eV, and by up to 0.7 (25%). An electrode twice as thick moved two stacks' barriers by up to 0.07 eV (3%), and Quantum ESPRESSO matched VASP's PBEsol barriers to a mean of 0.01 eV (under 1%). Faces of nearly the same energy can have very different barriers, and the search can miss a lower one. Between HfO₂, Hf₀.₅Zr₀.₅O₂ and ZrO₂ on one electrode, beyond the usual shift between those films, 30% of the barriers differed by over 0.25 eV (14% of their mean), and the worst by 2.5 eV, which can reverse the change on switching. So such a difference may come from the face that was found, and not from the film or electrode."], "members": [{"member": "BaTiO₃", "note": "Its cell has 16 Å², with an electrode strained by up to 1%.", "HSE06's edges on r²SCAN+rVV10's line-up": 1.46}, {"member": "PbTiO₃", "note": "Its cell has 15 Å², with an electrode strained by up to 1%.", "HSE06's edges on r²SCAN+rVV10's line-up": 1.45}]}, {"quantity": "the electron barrier at the top electrode, with the polarisation pointing towards it, in eV", "methods_and_checks": ["Each is a shorted, periodic stack at 0 K, relaxed in r²SCAN+rVV10 in VASP from one domain, with interfaces that the learned potential PET-MAD proposed. The other methods are single points on that structure. The electrodes are strained onto the film, by amounts and in cells that can differ between members. An alloy is one ordered arrangement. A stack with an electrode of pure Fe, Co or Ni has collinear spin, and any other has no spin, even if it's magnetic. A barrier is the distance from the Fermi level to the film's band edge, extrapolated to its outermost cations along the straight line of the electrostatic potential at its middle's atoms, whose slope is the field. In a polar (001) fluorite that line is fitted with a tail from each face, which falls to 31% a plane, so its field is the one that the middle would have without the faces' distortions. These ideal interfaces miss our marks against measured ones, which are rough, oxidised and full of defects. Our 52 barriers with HSE06's edges are a mean of 0.6 eV (28%) off, counting three that we couldn't calculate as wholly wrong, and their changes between electrodes 0.47 eV (94%), with 71% of signs right. In GaN the Fermi level always came out too near the valence band, by up to 1.2 eV. In our own tests, HSE06 in the whole stack differed from its edges alone by a mean of 0.15 eV, and by up to 0.7 (25%). An electrode twice as thick moved two stacks' barriers by up to 0.07 eV (3%), and Quantum ESPRESSO matched VASP's PBEsol barriers to a mean of 0.01 eV (under 1%). Faces of nearly the same energy can have very different barriers, and the search can miss a lower one. Between HfO₂, Hf₀.₅Zr₀.₅O₂ and ZrO₂ on one electrode, beyond the usual shift between those films, 30% of the barriers differed by over 0.25 eV (14% of their mean), and the worst by 2.5 eV, which can reverse the change on switching. So such a difference may come from the face that was found, and not from the film or electrode."], "members": [{"member": "BaTiO₃", "note": "Its cell has 16 Å², with an electrode strained by up to 1%.", "r²SCAN+rVV10": 1.07, "PBEsol": 0.88, "LDA": 0.79, "RPBE": 0.92, "TASK": 1.29}, {"member": "PbTiO₃", "note": "Its cell has 15 Å², with an electrode strained by up to 1%.", "r²SCAN+rVV10": 0.92, "PBEsol": 0.74, "LDA": 0.67, "RPBE": 0.76, "TASK": 1.11}], "agreement": {"margin": 0.05, "all methods": {"on_each_member's_sign": {"agree": 2, "disagree": 0}, "on_each_pair's_order": {"agree": 1, "disagree": 0}}, "PBEsol against r²SCAN+rVV10": {"on_each_member's_sign": {"agree": 2, "disagree": 0}, "on_each_pair's_order": {"agree": 1, "disagree": 0}, "mean_difference": -0.185, "mean_absolute_difference_as_percent_of_the_mean_size": 18.6, "mean_absolute_difference_in_changes_between_members_as_percent_of_their_mean_size": 6.7}, "LDA against r²SCAN+rVV10": {"on_each_member's_sign": {"agree": 2, "disagree": 0}, "on_each_pair's_order": {"agree": 1, "disagree": 0}, "mean_difference": -0.265, "mean_absolute_difference_as_percent_of_the_mean_size": 26.6, "mean_absolute_difference_in_changes_between_members_as_percent_of_their_mean_size": 20.0}, "RPBE against r²SCAN+rVV10": {"on_each_member's_sign": {"agree": 2, "disagree": 0}, "on_each_pair's_order": {"agree": 1, "disagree": 0}, "mean_difference": -0.155, "mean_absolute_difference_as_percent_of_the_mean_size": 15.6, "mean_absolute_difference_in_changes_between_members_as_percent_of_their_mean_size": 6.7}, "TASK against r²SCAN+rVV10": {"on_each_member's_sign": {"agree": 2, "disagree": 0}, "on_each_pair's_order": {"agree": 1, "disagree": 0}, "mean_difference": 0.205, "mean_absolute_difference_as_percent_of_the_mean_size": 20.6, "mean_absolute_difference_in_changes_between_members_as_percent_of_their_mean_size": 20.0}}}, {"quantity": "the electron barrier at the top electrode, with the polarisation pointing away from it, with HSE06's band edges, in eV", "methods_and_checks": ["Each is a shorted, periodic stack at 0 K, relaxed in r²SCAN+rVV10 in VASP from one domain, with interfaces that the learned potential PET-MAD proposed. The other methods are single points on that structure. The electrodes are strained onto the film, by amounts and in cells that can differ between members. An alloy is one ordered arrangement. A stack with an electrode of pure Fe, Co or Ni has collinear spin, and any other has no spin, even if it's magnetic. A barrier is the distance from the Fermi level to the film's band edge, extrapolated to its outermost cations along the straight line of the electrostatic potential at its middle's atoms, whose slope is the field. In a polar (001) fluorite that line is fitted with a tail from each face, which falls to 31% a plane, so its field is the one that the middle would have without the faces' distortions. The values with HSE06's edges are r²SCAN+rVV10's, moved by HSE06's shift of the edge in the film's bulk, so for one bulk their changes are r²SCAN+rVV10's own. These ideal interfaces miss our marks against measured ones, which are rough, oxidised and full of defects. Our 52 barriers with HSE06's edges are a mean of 0.6 eV (28%) off, counting three that we couldn't calculate as wholly wrong, and their changes between electrodes 0.47 eV (94%), with 71% of signs right. In GaN the Fermi level always came out too near the valence band, by up to 1.2 eV. In our own tests, HSE06 in the whole stack differed from its edges alone by a mean of 0.15 eV, and by up to 0.7 (25%). An electrode twice as thick moved two stacks' barriers by up to 0.07 eV (3%), and Quantum ESPRESSO matched VASP's PBEsol barriers to a mean of 0.01 eV (under 1%). Faces of nearly the same energy can have very different barriers, and the search can miss a lower one. Between HfO₂, Hf₀.₅Zr₀.₅O₂ and ZrO₂ on one electrode, beyond the usual shift between those films, 30% of the barriers differed by over 0.25 eV (14% of their mean), and the worst by 2.5 eV, which can reverse the change on switching. So such a difference may come from the face that was found, and not from the film or electrode."], "members": [{"member": "BaTiO₃", "note": "Its cell has 16 Å², with an electrode strained by up to 1%.", "HSE06's edges on r²SCAN+rVV10's line-up": 1.0}, {"member": "PbTiO₃", "note": "Its cell has 15 Å², with an electrode strained by up to 1%.", "HSE06's edges on r²SCAN+rVV10's line-up": 1.79}]}, {"quantity": "the electron barrier at the top electrode, with the polarisation pointing away from it, in eV", "methods_and_checks": ["Each is a shorted, periodic stack at 0 K, relaxed in r²SCAN+rVV10 in VASP from one domain, with interfaces that the learned potential PET-MAD proposed. The other methods are single points on that structure. The electrodes are strained onto the film, by amounts and in cells that can differ between members. An alloy is one ordered arrangement. A stack with an electrode of pure Fe, Co or Ni has collinear spin, and any other has no spin, even if it's magnetic. A barrier is the distance from the Fermi level to the film's band edge, extrapolated to its outermost cations along the straight line of the electrostatic potential at its middle's atoms, whose slope is the field. In a polar (001) fluorite that line is fitted with a tail from each face, which falls to 31% a plane, so its field is the one that the middle would have without the faces' distortions. These ideal interfaces miss our marks against measured ones, which are rough, oxidised and full of defects. Our 52 barriers with HSE06's edges are a mean of 0.6 eV (28%) off, counting three that we couldn't calculate as wholly wrong, and their changes between electrodes 0.47 eV (94%), with 71% of signs right. In GaN the Fermi level always came out too near the valence band, by up to 1.2 eV. In our own tests, HSE06 in the whole stack differed from its edges alone by a mean of 0.15 eV, and by up to 0.7 (25%). An electrode twice as thick moved two stacks' barriers by up to 0.07 eV (3%), and Quantum ESPRESSO matched VASP's PBEsol barriers to a mean of 0.01 eV (under 1%). Faces of nearly the same energy can have very different barriers, and the search can miss a lower one. Between HfO₂, Hf₀.₅Zr₀.₅O₂ and ZrO₂ on one electrode, beyond the usual shift between those films, 30% of the barriers differed by over 0.25 eV (14% of their mean), and the worst by 2.5 eV, which can reverse the change on switching. So such a difference may come from the face that was found, and not from the film or electrode."], "members": [{"member": "BaTiO₃", "note": "Its cell has 16 Å², with an electrode strained by up to 1%.", "r²SCAN+rVV10": 0.61, "PBEsol": 0.48, "LDA": 0.43, "RPBE": 0.51, "TASK": 0.77}, {"member": "PbTiO₃", "note": "Its cell has 15 Å², with an electrode strained by up to 1%.", "r²SCAN+rVV10": 1.26, "PBEsol": 1.05, "LDA": 1.0, "RPBE": 1.09, "TASK": 1.55}], "agreement": {"margin": 0.05, "all methods": {"on_each_member's_sign": {"agree": 2, "disagree": 0}, "on_each_pair's_order": {"agree": 1, "disagree": 0}}, "PBEsol against r²SCAN+rVV10": {"on_each_member's_sign": {"agree": 2, "disagree": 0}, "on_each_pair's_order": {"agree": 1, "disagree": 0}, "mean_difference": -0.17, "mean_absolute_difference_as_percent_of_the_mean_size": 18.2, "mean_absolute_difference_in_changes_between_members_as_percent_of_their_mean_size": 12.3}, "LDA against r²SCAN+rVV10": {"on_each_member's_sign": {"agree": 2, "disagree": 0}, "on_each_pair's_order": {"agree": 1, "disagree": 0}, "mean_difference": -0.22, "mean_absolute_difference_as_percent_of_the_mean_size": 23.5, "mean_absolute_difference_in_changes_between_members_as_percent_of_their_mean_size": 12.3}, "RPBE against r²SCAN+rVV10": {"on_each_member's_sign": {"agree": 2, "disagree": 0}, "on_each_pair's_order": {"agree": 1, "disagree": 0}, "mean_difference": -0.135, "mean_absolute_difference_as_percent_of_the_mean_size": 14.4, "mean_absolute_difference_in_changes_between_members_as_percent_of_their_mean_size": 10.8}, "TASK against r²SCAN+rVV10": {"on_each_member's_sign": {"agree": 2, "disagree": 0}, "on_each_pair's_order": {"agree": 1, "disagree": 0}, "mean_difference": 0.225, "mean_absolute_difference_as_percent_of_the_mean_size": 24.1, "mean_absolute_difference_in_changes_between_members_as_percent_of_their_mean_size": 20.0}}}, {"quantity": "the upward polarisation in the film's middle, as a share of the bulk's at the same strain, after relaxing from the upward state", "methods_and_checks": ["Each is a shorted, periodic stack at 0 K, relaxed in r²SCAN+rVV10 in VASP from one domain, with interfaces that the learned potential PET-MAD proposed. The other methods are single points on that structure. The electrodes are strained onto the film, by amounts and in cells that can differ between members. An alloy is one ordered arrangement. A stack with an electrode of pure Fe, Co or Ni has collinear spin, and any other has no spin, even if it's magnetic. The barriers' changes on switching also miss our mark. Eight are a mean of 0.7 eV (130%) from measured ones, which is worse than guessing no change. SrRuO₃'s screening length on BaTiO₃ is 2.1 and 3.4 times two measured ones. An electrode twice as thick moved two stacks' changes by 0.05 eV (14 and 10%). Faces of nearly the same energy can have very different barriers, and the search can miss a lower one. Between HfO₂, Hf₀.₅Zr₀.₅O₂ and ZrO₂ on one electrode, beyond the usual shift between those films, 30% of the barriers differed by over 0.25 eV (14% of their mean), and the worst by 2.5 eV, which can reverse the change on switching. So such a difference may come from the face that was found, and not from the film or electrode."], "members": [{"member": "BaTiO₃", "note": "Its cell has 16 Å², with an electrode strained by up to 1%.", "r²SCAN+rVV10": 1.1}, {"member": "PbTiO₃", "note": "Its cell has 15 Å², with an electrode strained by up to 1%.", "r²SCAN+rVV10": 0.97}]}, {"quantity": "the top electrode's electron barrier with the polarisation pointing away from it, less that with it pointing towards it, in eV", "methods_and_checks": ["Each is a shorted, periodic stack at 0 K, relaxed in r²SCAN+rVV10 in VASP from one domain, with interfaces that the learned potential PET-MAD proposed. The other methods are single points on that structure. The electrodes are strained onto the film, by amounts and in cells that can differ between members. An alloy is one ordered arrangement. A stack with an electrode of pure Fe, Co or Ni has collinear spin, and any other has no spin, even if it's magnetic. A barrier is the distance from the Fermi level to the film's band edge, extrapolated to its outermost cations along the straight line of the electrostatic potential at its middle's atoms, whose slope is the field. In a polar (001) fluorite that line is fitted with a tail from each face, which falls to 31% a plane, so its field is the one that the middle would have without the faces' distortions. A cubic electrode on a perovskite starts from one registry in both polarities, and otherwise each polarity has its own lowest interfaces. A change in their bonding can outweigh the imperfect screening, and reverse the sign. The barriers' changes on switching also miss our mark. Eight are a mean of 0.7 eV (130%) from measured ones, which is worse than guessing no change. SrRuO₃'s screening length on BaTiO₃ is 2.1 and 3.4 times two measured ones. An electrode twice as thick moved two stacks' changes by 0.05 eV (14 and 10%). Faces of nearly the same energy can have very different barriers, and the search can miss a lower one. Between HfO₂, Hf₀.₅Zr₀.₅O₂ and ZrO₂ on one electrode, beyond the usual shift between those films, 30% of the barriers differed by over 0.25 eV (14% of their mean), and the worst by 2.5 eV, which can reverse the change on switching. So such a difference may come from the face that was found, and not from the film or electrode."], "members": [{"member": "BaTiO₃", "note": "Its cell has 16 Å², with an electrode strained by up to 1%.", "r²SCAN+rVV10": -0.46, "PBEsol": -0.41, "LDA": -0.36, "RPBE": -0.4, "TASK": -0.52}, {"member": "PbTiO₃", "note": "Its cell has 15 Å², with an electrode strained by up to 1%.", "r²SCAN+rVV10": 0.34, "PBEsol": 0.31, "LDA": 0.33, "RPBE": 0.33, "TASK": 0.44}], "agreement": {"margin": 0.05, "all methods": {"on_each_member's_sign": {"agree": 2, "disagree": 0}, "on_each_pair's_order": {"agree": 1, "disagree": 0}}, "PBEsol against r²SCAN+rVV10": {"on_each_member's_sign": {"agree": 2, "disagree": 0}, "on_each_pair's_order": {"agree": 1, "disagree": 0}, "mean_difference": 0.01, "mean_absolute_difference_as_percent_of_the_mean_size": 10.0, "mean_absolute_difference_in_changes_between_members_as_percent_of_their_mean_size": 10.0}, "LDA against r²SCAN+rVV10": {"on_each_member's_sign": {"agree": 2, "disagree": 0}, "on_each_pair's_order": {"agree": 1, "disagree": 0}, "mean_difference": 0.045, "mean_absolute_difference_as_percent_of_the_mean_size": 13.8, "mean_absolute_difference_in_changes_between_members_as_percent_of_their_mean_size": 13.8}, "RPBE against r²SCAN+rVV10": {"on_each_member's_sign": {"agree": 2, "disagree": 0}, "on_each_pair's_order": {"agree": 1, "disagree": 0}, "mean_difference": 0.025, "mean_absolute_difference_as_percent_of_the_mean_size": 8.8, "mean_absolute_difference_in_changes_between_members_as_percent_of_their_mean_size": 8.8}, "TASK against r²SCAN+rVV10": {"on_each_member's_sign": {"agree": 2, "disagree": 0}, "on_each_pair's_order": {"agree": 1, "disagree": 0}, "mean_difference": 0.02, "mean_absolute_difference_as_percent_of_the_mean_size": 20.0, "mean_absolute_difference_in_changes_between_members_as_percent_of_their_mean_size": 20.0}}}, {"quantity": "the top electrode's effective screening length, in Å", "methods_and_checks": ["Each is a shorted, periodic stack at 0 K, relaxed in r²SCAN+rVV10 in VASP from one domain, with interfaces that the learned potential PET-MAD proposed. The other methods are single points on that structure. The electrodes are strained onto the film, by amounts and in cells that can differ between members. An alloy is one ordered arrangement. A stack with an electrode of pure Fe, Co or Ni has collinear spin, and any other has no spin, even if it's magnetic. A barrier is the distance from the Fermi level to the film's band edge, extrapolated to its outermost cations along the straight line of the electrostatic potential at its middle's atoms, whose slope is the field. In a polar (001) fluorite that line is fitted with a tail from each face, which falls to 31% a plane, so its field is the one that the middle would have without the faces' distortions. The effective screening length is ε₀ times the barrier's change on switching, over the displacement field's. A cubic electrode on a perovskite starts from one registry in both polarities, and otherwise each polarity has its own lowest interfaces. A change in their bonding can outweigh the imperfect screening, and reverse the sign. The barriers' changes on switching also miss our mark. Eight are a mean of 0.7 eV (130%) from measured ones, which is worse than guessing no change. SrRuO₃'s screening length on BaTiO₃ is 2.1 and 3.4 times two measured ones. An electrode twice as thick moved two stacks' changes by 0.05 eV (14 and 10%). Faces of nearly the same energy can have very different barriers, and the search can miss a lower one. Between HfO₂, Hf₀.₅Zr₀.₅O₂ and ZrO₂ on one electrode, beyond the usual shift between those films, 30% of the barriers differed by over 0.25 eV (14% of their mean), and the worst by 2.5 eV, which can reverse the change on switching. So such a difference may come from the face that was found, and not from the film or electrode."], "members": [{"member": "BaTiO₃", "note": "Its cell has 16 Å², with an electrode strained by up to 1%.", "r²SCAN+rVV10": -0.053}, {"member": "PbTiO₃", "note": "Its cell has 15 Å², with an electrode strained by up to 1%.", "r²SCAN+rVV10": 0.017}]}, {"quantity": "the field along the polarisation, in MV/cm", "methods_and_checks": ["Each is a shorted, periodic stack at 0 K, relaxed in r²SCAN+rVV10 in VASP from one domain, with interfaces that the learned potential PET-MAD proposed. The other methods are single points on that structure. The electrodes are strained onto the film, by amounts and in cells that can differ between members. An alloy is one ordered arrangement. A stack with an electrode of pure Fe, Co or Ni has collinear spin, and any other has no spin, even if it's magnetic. A barrier is the distance from the Fermi level to the film's band edge, extrapolated to its outermost cations along the straight line of the electrostatic potential at its middle's atoms, whose slope is the field. In a polar (001) fluorite that line is fitted with a tail from each face, which falls to 31% a plane, so its field is the one that the middle would have without the faces' distortions. A cubic electrode on a perovskite starts from one registry in both polarities, and otherwise each polarity has its own lowest interfaces. A change in their bonding can outweigh the imperfect screening, and reverse the sign. The barriers' changes on switching also miss our mark. Eight are a mean of 0.7 eV (130%) from measured ones, which is worse than guessing no change. SrRuO₃'s screening length on BaTiO₃ is 2.1 and 3.4 times two measured ones. An electrode twice as thick moved two stacks' changes by 0.05 eV (14 and 10%). Faces of nearly the same energy can have very different barriers, and the search can miss a lower one. Between HfO₂, Hf₀.₅Zr₀.₅O₂ and ZrO₂ on one electrode, beyond the usual shift between those films, 30% of the barriers differed by over 0.25 eV (14% of their mean), and the worst by 2.5 eV, which can reverse the change on switching. So such a difference may come from the face that was found, and not from the film or electrode."], "members": [{"member": "BaTiO₃", "note": "Its cell has 16 Å², with an electrode strained by up to 1%.", "r²SCAN+rVV10": 1.12, "PBEsol": 1.0, "LDA": 0.88, "RPBE": 0.99, "TASK": 1.27}, {"member": "PbTiO₃", "note": "Its cell has 15 Å², with an electrode strained by up to 1%.", "r²SCAN+rVV10": -0.81, "PBEsol": -0.75, "LDA": -0.79, "RPBE": -0.79, "TASK": -1.05}], "agreement": {"margin": 0.3, "all methods": {"on_each_member's_sign": {"agree": 2, "disagree": 0}, "on_each_pair's_order": {"agree": 1, "disagree": 0}}, "PBEsol against r²SCAN+rVV10": {"on_each_member's_sign": {"agree": 2, "disagree": 0}, "on_each_pair's_order": {"agree": 1, "disagree": 0}, "mean_difference": -0.03, "mean_absolute_difference_as_percent_of_the_mean_size": 9.3, "mean_absolute_difference_in_changes_between_members_as_percent_of_their_mean_size": 9.3}, "LDA against r²SCAN+rVV10": {"on_each_member's_sign": {"agree": 2, "disagree": 0}, "on_each_pair's_order": {"agree": 1, "disagree": 0}, "mean_difference": -0.11, "mean_absolute_difference_as_percent_of_the_mean_size": 13.5, "mean_absolute_difference_in_changes_between_members_as_percent_of_their_mean_size": 13.5}, "RPBE against r²SCAN+rVV10": {"on_each_member's_sign": {"agree": 2, "disagree": 0}, "on_each_pair's_order": {"agree": 1, "disagree": 0}, "mean_difference": -0.055, "mean_absolute_difference_as_percent_of_the_mean_size": 7.8, "mean_absolute_difference_in_changes_between_members_as_percent_of_their_mean_size": 7.8}, "TASK against r²SCAN+rVV10": {"on_each_member's_sign": {"agree": 2, "disagree": 0}, "on_each_pair's_order": {"agree": 1, "disagree": 0}, "mean_difference": -0.045, "mean_absolute_difference_as_percent_of_the_mean_size": 20.2, "mean_absolute_difference_in_changes_between_members_as_percent_of_their_mean_size": 20.2}}}]}